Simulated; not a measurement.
{"formula": "YInSn", "space_group": "Cmcm", "property": "band gap", "method": {"name": "HSE06, without phonons or spin–orbit coupling", "program": "dft", "known_error": "In our tests HSE06 closed several narrow gaps, of up to 0.3 eV, and an optical one of 0.75 eV. A zero can also be false where the real crystal has a lower symmetry."}, "structure": {"cell": {"a": 4.482, "b": 16.129, "c": 4.327}, "sites": [["Y", "4c", 0, 0.0918, 0.25], ["In", "4c", 0, 0.7436, 0.25], ["Sn", "4c", 0, 0.4307, 0.25]], "relaxed_in": "r²SCAN", "starting_structure": "a calculated one from the Alexandria database"}, "values": {"band_gap_eV": 0.0, "band_gap_with_spin_orbit_eV": null}, "ground_state": {"method": "r²SCAN", "program": "dft", "energy_above_hull_meV_per_atom": 44, "band_gap_eV": 0.0, "band_gap_with_spin_orbit_eV": 0.0, "magnetic_order": "none"}, "notes_on_the_results": {"notes": ["HSE06 with spin–orbit coupling wasn't run, since so plain a metal would have no gap with it either."]}, "run_times": {"this_property": ["HSE06 single point with band energies (6 atoms, 100 k-points, bands at 9 k-points): 19 s on 16 vCPUs (AMD EPYC)."]}}